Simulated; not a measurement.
{"formula": "SrCa4Au2", "space_group": "P2_1/m", "property": "Bader charges", "method": {"name": "r²SCAN, with Bader's analysis of the density", "program": "our DFT code", "known_error": "In our tests on over 100 crystals, our DFT code's and VASP's mean charges of an element differed by 0.01 e in the median, and by about 0.3 e at most, in perchlorates, where our DFT code's match a calculation with all the electrons."}, "notes": ["Sites are numbered by element in the order of the structure's list, and are given only where an element's atoms differ by 0.05 e or more.", "A Bader charge is not an oxidation state: in a salt it's usually smaller, and in an alloy it also counts how the atoms share the space.", "Our own script averages the atoms' charges, and gives any maximum of the density on a bond between two like atoms of a non-metal or metalloid to those atoms.", "Electrons between the atoms, as in an electride, count as an atom's unless the density has a maximum there.", "The values leave out spin–orbit coupling."], "structure": {"cell": {"a": 8.197, "b": 6.761, "c": 8.941, "beta": 112.54}, "sites": [["Sr", "2e", 0.0048, 0.25, 0.3433], ["Ca", "2e", 0.3381, 0.25, 0.7688], ["Ca", "2e", 0.6182, 0.25, 0.4835], ["Ca", "4f", 0.243, 0.0003, 0.0772], ["Au", "2e", 0.5882, 0.25, 0.1283], ["Au", "2e", 0.98, 0.25, 0.784]], "relaxed_in": "r²SCAN", "starting_structure": "a calculated one from the Alexandria database"}, "values": {"mean_charges_e": {"Sr": 1.19, "Ca": 1.08, "Au": -2.74}, "charges_of_unlike_sites_e": {"Ca1": 0.87, "Ca2": 1.09, "Ca3": 1.17, "Au1": -2.55, "Au2": -2.94}, "mean_basin_volumes_Å3": {"Sr": 26.7, "Ca": 21.6, "Au": 57.9}}, "ground_state": {"method": "r²SCAN", "program": "our DFT code", "energy_above_hull_meV_per_atom": 51, "magnetic_order": "none"}, "run_times": {"this_property": ["Our DFT code, r²SCAN single point with Bader charges (14 atoms, 216 k-points): 48 s on 16 vCPUs (Intel Xeon)."]}}